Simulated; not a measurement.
{"formula": "Zr2Zn2InGa", "space_group": "P-6m2", "property": "electric field gradients and quadrupole couplings", "method": {"name": "r²SCAN", "program": "dft", "known_error": "In our tests on 74 crystals, 83 quadrupole couplings of various elements lay typically 10% from the measured ones, and within 25% four times in five, though small ones can be far off."}, "notes": ["The gradients are for atoms at rest. Vzz is the tensor's principal value of largest size. A coupling is the size of eQVzz/h, for the isotope's tabulated quadrupole moment Q (Stone, IAEA, INDC(NDS)-0833, 2021). A site's number counts its element's sites in the structure's order.", "Spin–orbit coupling is left out, which can move the gradients at and beside In. In our tests it moved some heavy elements' by next to nothing, and Bi's in Bi₂Se₃ by over half."], "caution": "Some of these results are doubtful; see the notes after them.", "values": {"sites": {"Zr": {"Vzz_1e21_V_per_m2": -11.1, "asymmetry": 0.0, "isotope": "91Zr", "quadrupole_coupling_size_MHz": 47.4, "highest_NQR_line_MHz": 14.2}, "Zn1": {"Vzz_1e21_V_per_m2": 3.09, "asymmetry": 0.0, "isotope": "67Zn", "quadrupole_coupling_size_MHz": 9.12, "highest_NQR_line_MHz": 2.74}, "Zn2": {"Vzz_1e21_V_per_m2": 2.97, "asymmetry": 0.0, "isotope": "67Zn", "quadrupole_coupling_size_MHz": 8.77, "highest_NQR_line_MHz": 2.63}, "In": {"Vzz_1e21_V_per_m2": 7.91, "asymmetry": 0.0, "isotope": "115In", "quadrupole_coupling_size_MHz": 148, "highest_NQR_line_MHz": 24.6}, "Ga": {"Vzz_1e21_V_per_m2": 4.25, "asymmetry": 0.0, "Vzz_axis": "along c", "isotope": "69Ga", "quadrupole_coupling_size_MHz": 17.6, "highest_NQR_line_MHz": 8.79}}}, "structure": {"cell": {"a": 4.414, "c": 6.506}, "sites": [["Zr", "2g", 0, 0, 0.2412], ["Zn", "1c", "1/3", "2/3", 0], ["Zn", "1f", "2/3", "1/3", 0.5], ["In", "1d", "1/3", "2/3", 0.5], ["Ga", "1e", "2/3", "1/3", 0]], "relaxed_in": "r²SCAN", "starting_structure": "a calculated one from the Open Quantum Materials Database"}, "ground_state": {"method": "r²SCAN", "program": "dft", "energy_above_hull_meV_per_atom": 49, "magnetic_order": "none"}, "notes_on_the_results": {"notes": ["By Löwdin's projections, Ga's p orbital along the axis of Vzz holds 0.95 electrons, and the two across it 1.01 each on average. These counts move charge from anions to cations, so they compare only between sites with like neighbours, and to about 0.03 electron. In our tests an imbalance of under 0.2 electron followed the gradient poorly.", "At Zr, Zn1, Zn2 and In, a coarser mesh of k-points may change the gradient by up to a quarter, or by 0.04 × 10²¹ V/m² where it is small."]}, "run_times": {"this_property": ["r²SCAN single point with electric field gradients (6 atoms, 4,693 k-points): 17 s on 16 vCPUs (AMD EPYC).", "r²SCAN single point with electric field gradients (6 atoms, 2,250 k-points): 61 s on 4 vCPUs (Intel Xeon).", "r²SCAN single point (6 atoms, 968 k-points): 21 s on 4 vCPUs (AMD EPYC).", "Together these used 10 vCPU-minutes."]}}